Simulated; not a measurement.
{"formula": "Sr7CaPd2O12", "space_group": "R32", "property": "band gap", "method": {"name": "HSE06, without phonons or spin–orbit coupling, but for the values that name the coupling", "program": "dft", "known_error": "We have no test on such crystals, and in our tests on nine compounds of Pd, Pt or Ir without moments, none an oxide, fluoride or chloride, HSE06 missed the measured gap by 0.3 eV on average, either way."}, "notes": ["If this gap lies between the filled and the empty d levels of Pd, excitations within that shell can absorb light far below it."], "structure": {"cell": {"a": 9.721, "c": 11.686}, "sites": [["Sr", "3a", 0, 0, 0], ["Sr", "9d", 0.3686, 0, 0], ["Sr", "9e", 0.6336, 0, 0.5], ["Ca", "3b", 0, 0, 0.5], ["Pd", "6c", 0, 0, 0.2536], ["O", "18f", 0.0255, 0.1833, 0.1518], ["O", "18f", 0.0254, 0.8445, 0.643]], "relaxed_in": "r²SCAN", "starting_structure": "a guess, made by putting other elements into another crystal's structure, and relaxing or resizing it with learned potentials"}, "values": {"band_gap_eV": 3.44, "gap_type": "direct", "valence_top_at": "Γ", "conduction_bottom_at": "Γ", "least_direct_gap_eV": 3.44, "band_gap_with_spin_orbit_eV": 3.44}, "ground_state": {"method": "r²SCAN", "program": "dft", "energy_above_hull_meV_per_atom": 0, "band_gap_eV": 2.11, "magnetic_order": "none"}, "notes_on_the_results": {"notes": ["Spin–orbit coupling doesn't change the gap in r²SCAN on this structure, and so is taken not to change HSE06's."]}, "run_times": {"this_property": ["HSE06 single point with band energies (22 atoms, 32 k-points, bands at 2 k-points): 59 s on 16 vCPUs (AMD EPYC).", "r²SCAN+SOC single point with band energies (22 atoms, 32 k-points, with a search for the band edges over many further k-points): 57 s on 16 vCPUs (AMD EPYC).", "Together these used 31 vCPU-minutes.", "Of these, the runs added for a study of the band edges with spin–orbit coupling (methods run: r²SCAN+SOC) used 15 vCPU-minutes.", "A calculation may also rest on runs that weren't added for it."]}}